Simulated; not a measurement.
{"material": "amorphous SiO₂/largely crystalline HfO₂ with an oxide layer of 75% Sr and 25% Nd", "family": "dipole layers between amorphous silica and largely crystalline hafnia", "design": {"dopant": "Nd", "codopant": "Sr", "share": 75}, "added_cations_1e14_per_cm2": {"Nd": 1.81, "Sr": 5.44}, "method": "Learned potentials made this structure. NEP89 quenched the two films, and PET-MAD relaxed them, and then, with every mass set to 25 u, melted the middle of the stack at 5000 K, held it at 3200 K for 4.5 ps, cooled it to 1400 K in 9 ps and then to 100 K, and relaxed it. r²SCAN in our DFT code at 500 eV (PAW, Γ point, dipole correction) then relaxed it for up to 12 steps, towards 0.12 eV/Å. Atoms tagged 0 stayed where the potentials put them, and those tagged 2 moved as one body. The undoped stacks' and crystalline oxides' values were calculated beforehand in our DFT code, with the same PAW files. A threshold shift is the vacuum step of a blank, which is the same stack with a layer of HfO₂, less this stack's. The learned potential is poor for open 4f shells, so it melted La in place of Nd, and only the DFT relaxation tells the two apart. There Nd is trivalent, with its 4f electrons held in the core, so their levels are left out of the gap.", "check_against_measurements": "This method missed its check: for six elements, differences between mean shifts were 0.32 V off, where 0.25 was allowed and predicting no change gives 0.44. That supports a large change's direction, and not its size. The other quantities are unchecked. No measured shift was compared for Nd. Measured with Sr alone, in other stacks: the most negative of five caps of unknown dose (Kirsch et al., Applied Physics Letters, 2008), whose shifts were 0.25 to 0.6 V in size (Sivasubramani et al., VLSI Symposium 2007).", "limits": "There is no silicon channel, gate metal or fixed charge, and the layer was put at the interface by hand. The potentials have no explicit long-range electrostatics. PET-MAD's energies favour large dipoles more than r²SCAN's do, so it probably exaggerates differences between layers. The slab's free faces can set its gap. The melt's height is fixed by an assumed volume for each oxide, which the added thickness mostly repeats.", "note": "This is one small glass. Its step scatters from glass to glass by 0.6 to 1.2 V, depending on the layer, so only the mean of many is a prediction. A state's shares are as our DFT code divides it among the atoms, and another division would give other shares.", "caution": "Some of these results are doubtful; see the notes after them.", "zero_of_the_shifts": "The blank only adds HfO₂ to HfO₂, which should shift nothing, yet its vacuum step lies 0.26 ± 0.05 V from that of the stack with no layer, for an unknown cause. So the zero of these shifts is unsure by about that much, and those from the blank were mostly more negative than the measured ones.", "threshold_shift_of_all_cells_V": {"mean": -0.955, "standard_error": 0.083, "cells": 128, "mean_from_the_stack_with_no_layer": -0.69}, "r2SCAN": {"vacuum_step_hafnia_less_silica_eV": 1.327, "slab_gap_eV": 2.276, "highest_filled_state_shares": {"O": 0.96, "Si": 0.0, "Hf": 0.04, "Sr": 0.0, "Nd": 0.0}, "lowest_empty_state_shares": {"O": 0.61, "Si": 0.37, "Hf": 0.0, "Sr": 0.01, "Nd": 0.0}, "threshold_shift_V": -2.987, "largest_force_left_eV_per_angstrom": 0.093, "dopants": {"Nd": {"effective_coordination_number": 4.89, "oxygen_bond_angstrom": 2.375, "share_of_its_oxygens_on_Si": 0.33, "share_of_its_oxygens_on_Hf": 0.67}, "Sr": {"effective_coordination_number": 5.59, "oxygen_bond_angstrom": 2.543, "share_of_its_oxygens_on_Si": 0.33, "share_of_its_oxygens_on_Hf": 0.7}}, "Si_O_Si_bridges": 43, "oxygens_on_one_Si": 9, "O_O_bonds": 0}, "structure_from_the_learned_potentials": {"cell_angstrom": [10.5, 10.5, 29.0], "elements": "O O O O O O Si O O O O Si O Si O O O O O O Si Si O O O Si O O Si Si O O Si O O O Si Si O O O Si O Si O Si O O O O O Si Si Si O O Si Si O Si O Si O Si O O O Si O O O Si O Hf Hf O O Hf O Hf Hf O O Hf O O Hf O O O O O Hf Hf Hf O O O O O O Hf O Hf O O O Hf O Hf O Hf Hf Hf O O Hf O O O O O O Hf O O O O O O O O Hf O O O Hf Hf O O Hf Hf O O Sr Sr O Sr O Sr O Nd Sr Nd O O Sr O O O O", "tags": "01110010100100101010101110010100001011001011010001100111001001001101110112221122112222222111111122212222122211122111112121111222112112212122211111111111111111111", "positions_angstrom": [[5.513, 0.102, 5.45], [9.609, 0.674, 9.717], [9.987, 8.198, 14.528], [5.468, 7.598, 10.71], [1.048, 9.253, 6.213], [4.401, 6.578, 8.338], [4.37, 3.441, 9.568], [0.268, 1.223, 5.409], [0.413, 0.154, 12.007], [9.171, 1.807, 7.395], [7.974, 6.078, 5.281], [4.313, 0.485, 13.706], [6.774, 4.021, 6.259], [9.333, 6.546, 8.022], [8.629, 7.204, 12.332], [2.059, 8.61, 8.527], [8.438, 10.109, 11.834], [5.366, 3.629, 8.34], [9.132, 6.543, 9.638], [2.837, 3.448, 8.9], [5.224, 7.614, 9.21], [8.251, 4.642, 6.059], [4.955, 4.469, 10.71], [7.562, 5.093, 11.194], [5.448, 0.655, 12.448], [6.03, 10.327, 8.464], [4.247, 4.987, 6.296], [6.34, 0.224, 9.997], [10.263, 1.562, 8.547], [1.501, 8.355, 10.039], [8.074, 7.434, 7.468], [4.642, 2.486, 6.041], [9.298, 1.867, 5.775], [9.106, 3.44, 5.337], [7.142, 5.488, 17.337], [2.879, 0.58, 5.949], [9.73, 10.113, 10.942], [1.344, 5.625, 11.517], [4.71, 0.629, 7.923], [7.489, 8.835, 5.354], [2.847, 0.488, 12.917], [4.408, 0.924, 6.333], [2.141, 5.998, 12.829], [1.984, 0.294, 11.598], [7.22, 0.104, 7.41], [5.824, 1.38, 11.048], [5.75, 8.758, 8.227], [9.016, 5.047, 7.448], [2.831, 7.26, 6.393], [1.99, 1.549, 10.596], [2.422, 9.357, 10.945], [1.318, 0.357, 6.329], [1.547, 7.996, 7.12], [1.691, 3.01, 9.97], [1.693, 5.399, 15.462], [1.882, 4.111, 11.139], [7.268, 7.373, 6.034], [4.265, 6.544, 6.716], [5.822, 4.269, 13.187], [5.257, 3.793, 6.728], [1.049, 0.831, 7.866], [6.301, 4.18, 11.678], [5.643, 7.14, 6.074], [7.098, 10.354, 5.798], [4.515, 2.013, 10.345], [1.649, 6.781, 10.381], [0.276, 7.023, 7.402], [8.81, 7.161, 14.08], [6.84, 2.617, 11.326], [0.266, 2.961, 9.228], [8.124, 0.929, 5.137], [8.865, 6.062, 11.191], [2.221, 9.661, 20.096], [0.429, 1.927, 23.433], [0.429, 7.182, 23.431], [5.682, 3.08, 23.854], [0.068, 0.436, 17.538], [3.095, 5.54, 16.963], [9.183, 8.331, 23.856], [9.18, 9.766, 22.327], [0.334, 0.212, 19.562], [9.043, 9.954, 20.243], [2.174, 8.329, 23.857], [7.429, 7.183, 23.436], [7.429, 0.677, 21.846], [3.928, 0.677, 21.844], [2.179, 4.516, 22.334], [5.68, 8.331, 23.863], [9.18, 5.889, 23.804], [3.499, 7.503, 16.558], [4.688, 2.116, 19.153], [0.961, 3.064, 14.104], [10.492, 4.318, 15.243], [9.834, 9.124, 16.542], [0.741, 3.393, 19.036], [8.29, 7.155, 19.55], [7.433, 3.404, 22.04], [3.929, 5.928, 21.849], [0.432, 5.92, 21.851], [9.724, 2.025, 19.292], [0.431, 3.394, 22.042], [3.929, 7.179, 23.435], [5.676, 0.639, 23.801], [2.178, 9.764, 22.326], [3.695, 10.065, 17.854], [0.429, 8.644, 22.033], [2.182, 5.887, 23.805], [5.681, 4.52, 22.33], [5.866, 4.358, 20.232], [3.877, 0.39, 19.667], [9.699, 7.063, 16.971], [5.679, 9.768, 22.332], [9.183, 4.518, 22.333], [6.55, 5.975, 19.077], [5.872, 7.788, 18.789], [7.352, 7.658, 14.567], [3.936, 3.904, 19.528], [7.964, 9.442, 17.613], [2.177, 3.076, 23.862], [1.932, 1.584, 19.304], [3.93, 3.402, 22.045], [9.098, 0.294, 15.498], [2.14, 4.283, 20.286], [2.314, 8.527, 17.924], [7.322, 2.372, 17.396], [9.178, 0.637, 23.8], [3.93, 8.651, 22.046], [0.429, 0.67, 21.848], [9.164, 5.608, 14.407], [4.566, 5.43, 18.4], [7.428, 5.93, 21.852], [9.922, 4.831, 19.415], [7.417, 8.975, 19.429], [9.18, 3.079, 23.859], [5.677, 5.889, 23.804], [5.755, 10.116, 20.139], [7.43, 1.933, 23.429], [10.177, 6.729, 18.789], [7.428, 8.651, 22.045], [2.178, 0.634, 23.798], [3.928, 1.929, 23.43], [9.112, 1.799, 16.892], [0.301, 8.749, 18.642], [4.349, 4.693, 15.596], [2.366, 1.414, 16.665], [5.807, 8.458, 16.362], [1.418, 9.2, 16.288], [2.04, 7.834, 14.457], [10.455, 8.801, 10.27], [9.349, 1.45, 13.474], [1.754, 6.565, 18.323], [3.235, 3.99, 13.788], [7.176, 2.106, 19.803], [6.662, 4.04, 15.757], [0.155, 3.252, 17.016], [4.653, 9.537, 14.286], [6.54, 8.757, 12.573], [4.181, 1.758, 14.671], [10.25, 5.336, 11.612], [8.814, 3.019, 15.209], [2.618, 3.714, 17.853]]}, "structure_after_r2SCAN": {"cell_angstrom": [10.5, 10.5, 29.0], "elements": "O O O O O O Si O O O O Si O Si O O O O O O Si Si O O O Si O O Si Si O O Si O O O Si Si O O O Si O Si O Si O O O O O Si Si Si O O Si Si O Si O Si O Si O O O Si O O O Si O Hf Hf O O Hf O Hf Hf O O Hf O O Hf O O O O O Hf Hf Hf O O O O O O Hf O Hf O O O Hf O Hf O Hf Hf Hf O O Hf O O O O O O Hf O O O O O O O O Hf O O O Hf Hf O O Hf Hf O O Sr Sr O Sr O Sr O Nd Sr Nd O O Sr O O O O", "tags": "01110010100100101010101110010100001011001011010001100111001001001101110112221122112222222111111122212222122211122111112121111222112112212122211111111111111111111", "positions_angstrom": [[5.513, 0.102, 5.45], [9.586, 0.689, 9.697], [10.019, 8.318, 14.398], [5.39, 7.648, 10.727], [1.048, 9.253, 6.213], [4.401, 6.578, 8.338], [4.364, 3.46, 9.571], [0.268, 1.223, 5.409], [0.375, 0.178, 11.984], [9.171, 1.807, 7.395], [7.974, 6.078, 5.281], [4.284, 0.572, 13.673], [6.774, 4.021, 6.259], [9.333, 6.546, 8.022], [8.617, 7.295, 12.259], [2.059, 8.61, 8.527], [8.385, 10.159, 11.79], [5.366, 3.629, 8.34], [9.117, 6.542, 9.62], [2.837, 3.448, 8.9], [5.179, 7.639, 9.226], [8.251, 4.642, 6.059], [4.954, 4.5, 10.686], [7.555, 5.128, 11.204], [5.424, 0.718, 12.42], [6.03, 10.327, 8.464], [4.247, 4.987, 6.296], [6.335, 0.246, 9.983], [10.263, 1.562, 8.547], [1.461, 8.366, 10.03], [8.074, 7.434, 7.468], [4.642, 2.486, 6.041], [9.298, 1.867, 5.775], [9.106, 3.44, 5.337], [7.095, 5.509, 17.259], [2.879, 0.58, 5.949], [9.695, 10.132, 10.935], [1.346, 5.646, 11.488], [4.71, 0.629, 7.923], [7.489, 8.835, 5.354], [2.818, 0.476, 12.896], [4.408, 0.924, 6.333], [2.204, 6.058, 12.743], [1.945, 0.303, 11.591], [7.22, 0.104, 7.41], [5.828, 1.416, 11.027], [5.75, 8.758, 8.227], [9.016, 5.047, 7.448], [2.831, 7.26, 6.393], [1.975, 1.55, 10.574], [2.377, 9.363, 10.937], [1.318, 0.357, 6.329], [1.547, 7.996, 7.12], [1.686, 3.015, 9.964], [1.714, 5.456, 15.346], [1.864, 4.13, 11.109], [7.268, 7.373, 6.034], [4.265, 6.544, 6.716], [5.794, 4.272, 13.171], [5.257, 3.793, 6.728], [1.049, 0.831, 7.866], [6.292, 4.207, 11.671], [5.643, 7.14, 6.074], [7.098, 10.354, 5.798], [4.512, 2.027, 10.318], [1.599, 6.786, 10.319], [0.276, 7.023, 7.402], [8.834, 7.276, 14.014], [6.838, 2.656, 11.282], [0.267, 2.968, 9.202], [8.124, 0.929, 5.137], [8.86, 6.1, 11.193], [2.183, 9.77, 19.946], [0.378, 2.059, 23.295], [0.378, 7.314, 23.294], [5.63, 3.212, 23.717], [0.065, 0.532, 17.398], [3.079, 5.66, 16.904], [9.132, 8.463, 23.718], [9.129, 9.899, 22.19], [0.283, 0.314, 19.443], [9.0, 10.075, 20.111], [2.123, 8.461, 23.72], [7.378, 7.315, 23.298], [7.377, 0.81, 21.709], [3.877, 0.809, 21.707], [2.128, 4.648, 22.197], [5.628, 8.463, 23.726], [9.128, 6.021, 23.667], [3.484, 7.609, 16.465], [4.616, 2.234, 19.014], [0.953, 3.165, 13.994], [10.477, 4.403, 15.147], [9.82, 9.234, 16.432], [0.713, 3.502, 18.922], [8.261, 7.265, 19.416], [7.381, 3.536, 21.902], [3.878, 6.061, 21.712], [0.381, 6.052, 21.714], [9.648, 2.123, 19.086], [0.38, 3.526, 21.904], [3.877, 7.312, 23.298], [5.625, 0.772, 23.664], [2.127, 9.896, 22.188], [3.668, 10.178, 17.73], [0.378, 8.776, 21.895], [2.131, 6.019, 23.668], [5.63, 4.652, 22.192], [5.841, 4.448, 20.1], [3.843, 0.502, 19.547], [9.668, 7.167, 16.839], [5.628, 9.9, 22.194], [9.132, 4.65, 22.196], [6.524, 6.074, 18.98], [5.852, 7.892, 18.674], [7.391, 7.784, 14.52], [3.892, 4.025, 19.445], [7.956, 9.551, 17.513], [2.126, 3.208, 23.725], [1.865, 1.696, 19.2], [3.878, 3.534, 21.908], [9.083, 0.406, 15.385], [2.083, 4.416, 20.156], [2.284, 8.64, 17.838], [7.244, 2.395, 17.227], [9.127, 0.769, 23.662], [3.879, 8.783, 21.909], [0.377, 0.802, 21.71], [9.208, 5.728, 14.284], [4.509, 5.577, 18.345], [7.377, 6.062, 21.714], [9.873, 4.935, 19.25], [7.383, 9.083, 19.329], [9.128, 3.211, 23.722], [5.626, 6.021, 23.666], [5.71, 10.232, 19.997], [7.378, 2.066, 23.291], [10.137, 6.835, 18.665], [7.377, 8.783, 21.907], [2.127, 0.767, 23.66], [3.877, 2.062, 23.293], [9.091, 1.898, 16.809], [0.263, 8.855, 18.522], [4.359, 4.772, 15.568], [2.348, 1.532, 16.6], [5.782, 8.606, 16.315], [1.403, 9.284, 16.185], [2.055, 7.908, 14.402], [10.418, 8.828, 10.234], [9.308, 1.565, 13.4], [1.711, 6.677, 18.2], [3.197, 4.112, 13.819], [7.117, 2.219, 19.679], [6.612, 4.046, 15.708], [0.154, 3.338, 16.89], [4.658, 9.645, 14.272], [6.506, 8.83, 12.578], [4.118, 1.888, 14.565], [10.25, 5.376, 11.602], [8.776, 3.139, 15.115], [2.576, 3.835, 17.759]]}, "notes_on_the_results": {"known_limit": "Where our DFT code holds a lanthanide's 4f shell in the core, it uses pslibrary's PAW files with an added f projector. That projector was set by agreement with VASP, so a repeat in VASP isn't wholly independent. "}, "run_times": ["melt and quench of 2 cells with the learned potential PET-MAD, 64 runs (161 atoms): 1,930 to 5,712 s each on 4 vCPUs (AMD EPYC, Intel Xeon).", "r²SCAN relaxation in our DFT code, 128 runs (161 atoms): 146 to 1,354 s each on 16 vCPUs (AMD EPYC, Intel Xeon).", "HSE06 single point in our DFT code, 4 runs (161 atoms): 535 to 1,103 s each on 16 vCPUs (AMD EPYC, Intel Xeon)."]}